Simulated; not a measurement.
{"material": "amorphous SiO₂/largely crystalline HfO₂ with an oxide layer of 50% Al and 50% Po", "family": "dipole layers between amorphous silica and largely crystalline hafnia", "design": {"dopant": "Al", "codopant": "Po", "share": 50}, "added_cations_1e14_per_cm2": {"Al": 3.63, "Po": 3.63}, "method": "Learned potentials made this structure. NEP89 quenched the two films, and PET-MAD relaxed them, and then, with every mass set to 25 u, melted the middle of the stack at 5000 K, held it at 3200 K for 4.5 ps, cooled it to 1400 K in 9 ps and then to 100 K, and relaxed it. r²SCAN at 500 eV (PAW, Γ point, dipole correction) then relaxed it for up to 12 steps, towards 0.12 eV/Å. Atoms tagged 0 stayed where the potentials put them, and those tagged 2 moved as one body. The undoped stacks' and crystalline oxides' values were calculated beforehand in the DFT code, with the same PAW files. A threshold shift is the vacuum step of a blank, which is the same stack with a layer of HfO₂, less this stack's.", "check_against_measurements": "This method missed its check: for six elements, differences between mean shifts were 0.32 V off, where 0.25 was allowed and predicting no change gives 0.44. That supports a large change's direction, and not its size. The other quantities are unchecked. Measured with Al alone, in other stacks: +40 mV for each 10¹⁴/cm² (Suarez-Segovia et al., IEEE Electron Device Letters), and +0.12 V for 0.56 nm of its oxide (Zheng et al., IEEE Transactions on Electron Devices, 2022). No measured shift was compared for Po.", "limits": "There is no silicon channel, gate metal or fixed charge, and the layer was put at the interface by hand. The potentials have no explicit long-range electrostatics. PET-MAD's energies favour large dipoles more than r²SCAN's do, so it probably exaggerates differences between layers. The slab's free faces can set its gap. The melt's height is fixed by an assumed volume for each oxide, which the added thickness mostly repeats.", "note": "This is one small glass. Its step scatters from glass to glass by 0.6 to 1.2 V, depending on the layer, so only the mean of many is a prediction. A state's shares are as the DFT code divides it among the atoms, and another division would give other shares.", "zero_of_the_shifts": "The blank only adds HfO₂ to HfO₂, which should shift nothing, yet its vacuum step lies 0.26 ± 0.05 V from that of the stack with no layer, for an unknown cause. So the zero of these shifts is unsure by about that much, and those from the blank were mostly more negative than the measured ones.", "threshold_shift_of_all_cells_V": {"mean": -0.625, "standard_error": 0.078, "cells": 123, "mean_from_the_stack_with_no_layer": -0.358}, "r2SCAN": {"vacuum_step_hafnia_less_silica_eV": -1.158, "slab_gap_eV": 3.264, "highest_filled_state_shares": {"O": 0.95, "Si": 0.0, "Hf": 0.04, "Al": 0.0, "Po": 0.01}, "lowest_empty_state_shares": {"O": 0.51, "Si": 0.02, "Hf": 0.01, "Al": 0.01, "Po": 0.46}, "threshold_shift_V": -0.487, "largest_force_left_eV_per_angstrom": 0.063, "dopants": {"Al": {"effective_coordination_number": 3.96, "oxygen_bond_angstrom": 1.768, "share_of_its_oxygens_on_Si": 0.38, "share_of_its_oxygens_on_Hf": 0.54}, "Po": {"effective_coordination_number": 3.65, "oxygen_bond_angstrom": 2.094, "share_of_its_oxygens_on_Si": 0.42, "share_of_its_oxygens_on_Hf": 0.25}}, "Si_O_Si_bridges": 41, "oxygens_on_one_Si": 14, "O_O_bonds": 0}, "structure_from_the_learned_potentials": {"cell_angstrom": [10.5, 10.5, 29.0], "elements": "O O O O O O Si Si Si O O O Si O Si Si Si Si O O O O O Si O O O Si O O Si O O O Si O O O Si O O Si O O O O O Si Si O Si O O O O O Si O O Si O Si O Si Si Si O O Si O O O O Hf Hf O Hf Hf O O Hf O O O Hf O O O O O O O Hf O Hf O O O O O Hf Hf O O O Hf Hf Hf O Hf O Hf O O O Hf O Hf O O O O O Hf O O O O O Hf O O Hf O Hf O O O Hf O O Hf Hf O O O Al Po O O Al Al O O O O Po O O O O Al O Po Po O", "tags": "1100110000001101000110000111010110110110110000010000101110000101010101111222211212222121212221212122212221121111211212122121111222121111111122121111111111111111111111", "positions_angstrom": [[3.97, 1.209, 15.982], [3.13, 5.511, 10.7], [2.245, 6.961, 5.935], [9.739, 0.756, 5.148], [0.933, 1.239, 11.039], [9.641, 2.765, 9.671], [4.377, 3.445, 6.716], [8.325, 4.834, 6.497], [2.793, 5.748, 6.863], [3.972, 4.904, 6.084], [1.731, 2.239, 8.786], [9.006, 8.667, 5.476], [4.398, 8.471, 14.305], [4.326, 10.449, 10.309], [6.05, 4.673, 8.724], [8.75, 7.429, 13.835], [5.438, 9.182, 6.552], [8.047, 7.608, 6.273], [8.058, 1.578, 6.919], [0.789, 5.821, 12.057], [3.944, 7.908, 10.434], [2.16, 9.079, 7.686], [0.265, 2.458, 6.725], [9.608, 6.411, 8.508], [4.755, 3.789, 8.276], [7.129, 3.902, 9.749], [6.828, 9.188, 17.856], [0.838, 10.122, 11.206], [3.973, 8.956, 5.877], [6.842, 10.27, 10.344], [6.451, 1.424, 6.797], [8.983, 4.326, 11.723], [1.254, 3.758, 10.772], [10.213, 9.863, 7.355], [9.735, 5.762, 11.58], [8.027, 1.979, 11.508], [1.187, 9.284, 5.278], [5.49, 5.971, 9.496], [7.881, 2.064, 15.65], [9.506, 5.06, 7.609], [9.511, 6.093, 10.032], [2.038, 4.822, 11.675], [5.422, 9.258, 8.196], [1.712, 4.614, 7.335], [3.032, 2.526, 6.602], [6.487, 8.022, 6.146], [5.645, 2.652, 6.085], [3.945, 6.478, 9.695], [9.346, 2.083, 6.059], [3.34, 6.514, 8.176], [2.411, 8.58, 6.15], [6.914, 4.845, 7.343], [8.96, 6.949, 12.331], [8.411, 7.38, 7.882], [0.436, 9.447, 9.816], [10.244, 10.005, 12.418], [0.708, 2.482, 10.024], [0.404, 7.352, 8.279], [8.251, 6.157, 5.56], [1.647, 2.975, 7.357], [6.047, 0.08, 5.993], [3.806, 9.254, 11.305], [5.942, 1.275, 8.33], [8.369, 3.274, 10.611], [10.173, 9.781, 5.734], [5.628, 10.46, 9.287], [8.738, 3.546, 5.575], [4.585, 9.14, 12.767], [0.667, 8.96, 8.299], [0.459, 10.376, 15.154], [2.264, 9.562, 11.701], [9.083, 1.789, 16.696], [1.057, 8.394, 17.092], [2.03, 4.493, 22.319], [9.027, 4.486, 22.326], [0.278, 0.351, 22.028], [0.283, 7.076, 23.421], [7.327, 8.374, 19.721], [9.371, 7.414, 19.317], [7.281, 5.602, 22.041], [8.731, 0.361, 18.077], [7.281, 0.353, 22.035], [5.532, 5.932, 23.852], [0.262, 3.073, 21.837], [3.779, 1.823, 23.42], [6.98, 6.462, 19.383], [2.028, 0.683, 23.838], [7.379, 4.152, 18.178], [5.527, 3.121, 23.805], [8.931, 9.283, 16.623], [2.038, 8.376, 23.784], [3.797, 8.325, 21.832], [0.274, 1.824, 23.42], [4.238, 4.012, 15.234], [3.788, 7.078, 23.42], [0.176, 10.485, 18.323], [9.034, 8.373, 23.798], [5.764, 5.743, 16.498], [2.034, 5.936, 23.844], [2.021, 3.123, 23.787], [5.533, 9.738, 22.316], [0.414, 8.789, 19.34], [9.03, 0.678, 23.845], [3.782, 0.353, 22.026], [5.538, 8.374, 23.795], [7.442, 2.848, 19.715], [5.358, 0.249, 17.38], [5.533, 4.487, 22.328], [3.814, 9.109, 17.731], [3.509, 2.754, 19.704], [1.875, 1.83, 20.278], [7.33, 8.22, 15.982], [5.524, 0.678, 23.843], [4.502, 6.863, 14.214], [2.091, 4.397, 20.178], [7.277, 1.824, 23.428], [5.516, 9.248, 20.186], [9.029, 9.737, 22.318], [8.422, 1.349, 14.209], [9.036, 5.931, 23.849], [3.787, 3.074, 21.839], [6.829, 1.194, 18.741], [3.785, 5.6, 22.036], [3.675, 8.417, 19.682], [1.694, 2.199, 15.059], [5.551, 3.844, 20.13], [3.002, 6.388, 16.619], [9.02, 3.121, 23.803], [7.275, 3.071, 21.842], [2.031, 9.742, 22.312], [8.877, 9.701, 20.052], [0.279, 5.599, 22.035], [5.559, 5.226, 18.537], [9.239, 1.907, 19.441], [0.425, 3.004, 19.665], [9.015, 4.294, 20.237], [10.109, 7.514, 14.697], [0.288, 4.89, 18.328], [2.249, 5.519, 18.428], [4.238, 6.557, 19.21], [0.277, 8.324, 21.835], [7.285, 7.078, 23.427], [8.925, 5.638, 18.63], [7.287, 8.322, 21.837], [7.601, 6.458, 14.542], [2.988, 8.843, 15.01], [7.377, 5.252, 15.827], [3.635, 2.551, 14.088], [1.679, 2.767, 17.919], [6.633, 1.143, 16.091], [4.258, 5.733, 15.506], [2.736, 8.177, 16.609], [8.256, 6.411, 16.888], [2.083, 9.564, 20.227], [3.833, 4.188, 18.207], [7.969, 8.831, 14.121], [6.925, 0.484, 12.354], [2.681, 4.116, 12.957], [4.115, 1.215, 18.604], [5.404, 1.659, 12.719], [7.629, 3.619, 15.366], [10.429, 8.803, 15.818], [1.857, 7.272, 19.272], [2.043, 1.089, 16.854], [10.444, 1.168, 13.741], [5.545, 9.01, 15.392]]}, "structure_after_r2SCAN": {"cell_angstrom": [10.5, 10.5, 29.0], "elements": "O O O O O O Si Si Si O O O Si O Si Si Si Si O O O O O Si O O O Si O O Si O O O Si O O O Si O O Si O O O O O Si Si O Si O O O O O Si O O Si O Si O Si Si Si O O Si O O O O Hf Hf O Hf Hf O O Hf O O O Hf O O O O O O O Hf O Hf O O O O O Hf Hf O O O Hf Hf Hf O Hf O Hf O O O Hf O Hf O O O O O Hf O O O O O Hf O O Hf O Hf O O O Hf O O Hf Hf O O O Al Po O O Al Al O O O O Po O O O O Al O Po Po O", "tags": "1100110000001101000110000111010110110110110000010000101110000101010101111222211212222121212221212122212221121111211212122121111222121111111122121111111111111111111111", "positions_angstrom": [[3.842, 1.357, 15.879], [3.105, 5.612, 10.71], [2.245, 6.961, 5.935], [9.739, 0.756, 5.148], [0.96, 1.333, 11.049], [9.629, 2.778, 9.649], [4.377, 3.445, 6.716], [8.325, 4.834, 6.497], [2.793, 5.748, 6.863], [3.972, 4.904, 6.084], [1.731, 2.239, 8.786], [9.006, 8.667, 5.476], [4.284, 8.594, 14.143], [4.212, 10.538, 10.195], [6.05, 4.673, 8.724], [8.617, 7.549, 13.705], [5.438, 9.182, 6.552], [8.047, 7.608, 6.273], [8.058, 1.578, 6.919], [0.735, 5.876, 12.057], [3.952, 7.976, 10.363], [2.16, 9.079, 7.686], [0.265, 2.458, 6.725], [9.608, 6.411, 8.508], [4.755, 3.789, 8.276], [7.12, 3.917, 9.75], [6.668, 9.392, 17.676], [0.808, 10.205, 11.185], [3.973, 8.956, 5.877], [6.706, 10.249, 10.402], [6.451, 1.424, 6.797], [8.975, 4.318, 11.732], [1.204, 3.896, 10.638], [10.213, 9.863, 7.355], [9.688, 5.778, 11.572], [7.991, 1.96, 11.427], [1.187, 9.284, 5.278], [5.486, 5.973, 9.498], [7.766, 2.247, 15.49], [9.506, 5.06, 7.609], [9.489, 6.06, 10.015], [1.982, 4.897, 11.62], [5.422, 9.258, 8.196], [1.712, 4.614, 7.335], [3.032, 2.526, 6.602], [6.487, 8.022, 6.146], [5.645, 2.652, 6.085], [3.954, 6.517, 9.683], [9.346, 2.083, 6.059], [3.34, 6.514, 8.176], [2.411, 8.58, 6.15], [6.914, 4.845, 7.343], [8.885, 6.993, 12.238], [8.411, 7.38, 7.882], [0.42, 9.513, 9.794], [10.211, 10.139, 12.384], [0.702, 2.544, 10.0], [0.404, 7.352, 8.279], [8.251, 6.157, 5.56], [1.647, 2.975, 7.357], [6.047, 0.08, 5.993], [3.752, 9.334, 11.201], [5.942, 1.275, 8.33], [8.36, 3.282, 10.594], [10.173, 9.781, 5.734], [5.578, 10.477, 9.269], [8.738, 3.546, 5.575], [4.564, 9.28, 12.638], [0.667, 8.96, 8.299], [0.33, 10.547, 15.061], [2.222, 9.598, 11.652], [8.976, 2.014, 16.537], [0.938, 8.596, 16.929], [1.854, 4.739, 22.122], [8.851, 4.733, 22.128], [0.102, 0.597, 21.831], [0.108, 7.322, 23.224], [7.155, 8.597, 19.54], [9.186, 7.646, 19.142], [7.105, 5.848, 21.844], [8.57, 0.584, 17.906], [7.105, 0.599, 21.838], [5.357, 6.179, 23.655], [0.087, 3.319, 21.64], [3.604, 2.069, 23.224], [6.793, 6.692, 19.191], [1.852, 0.929, 23.641], [7.202, 4.376, 17.98], [5.351, 3.367, 23.608], [8.791, 9.474, 16.479], [1.862, 8.622, 23.587], [3.621, 8.571, 21.635], [0.098, 2.071, 23.223], [4.184, 4.149, 15.062], [3.612, 7.324, 23.223], [0.039, 10.717, 18.128], [8.858, 8.62, 23.601], [5.596, 5.962, 16.329], [1.858, 6.182, 23.647], [1.846, 3.369, 23.59], [5.358, 9.984, 22.119], [0.247, 9.014, 19.181], [8.854, 0.924, 23.648], [3.607, 0.599, 21.829], [5.362, 8.621, 23.598], [7.272, 3.085, 19.529], [5.204, 0.471, 17.251], [5.357, 4.733, 22.131], [3.656, 9.317, 17.546], [3.339, 2.994, 19.536], [1.693, 2.066, 20.057], [7.202, 8.393, 15.839], [5.349, 0.924, 23.646], [4.332, 6.987, 14.019], [1.916, 4.626, 19.976], [7.101, 2.07, 23.23], [5.34, 9.492, 19.978], [8.853, 9.983, 22.121], [8.355, 1.532, 14.082], [8.86, 6.177, 23.652], [3.612, 3.32, 21.642], [6.661, 1.425, 18.561], [3.609, 5.846, 21.839], [3.504, 8.635, 19.506], [1.577, 2.299, 14.914], [5.38, 4.072, 19.932], [2.847, 6.583, 16.418], [8.845, 3.367, 23.606], [7.1, 3.317, 21.645], [1.856, 9.988, 22.115], [8.708, 9.942, 19.843], [0.104, 5.845, 21.838], [5.373, 5.45, 18.356], [9.062, 2.133, 19.258], [0.242, 3.245, 19.468], [8.836, 4.526, 20.039], [9.948, 7.651, 14.609], [0.109, 5.143, 18.135], [2.07, 5.754, 18.241], [4.04, 6.77, 19.018], [0.102, 8.57, 21.638], [7.11, 7.324, 23.23], [8.749, 5.872, 18.46], [7.111, 8.568, 21.64], [7.44, 6.611, 14.386], [2.873, 9.019, 14.812], [7.197, 5.418, 15.679], [3.591, 2.622, 14.005], [1.45, 2.991, 17.692], [6.544, 1.28, 15.932], [4.1, 5.874, 15.328], [2.606, 8.373, 16.413], [8.083, 6.608, 16.713], [1.918, 9.803, 20.021], [3.648, 4.4, 18.011], [7.857, 8.974, 13.942], [6.852, 0.548, 12.342], [2.582, 4.115, 12.865], [3.922, 1.432, 18.452], [5.368, 1.775, 12.723], [7.457, 3.79, 15.199], [10.281, 8.978, 15.678], [1.674, 7.492, 19.12], [1.882, 1.264, 16.784], [10.376, 1.336, 13.652], [5.424, 9.126, 15.216]]}, "run_times": ["melt and quench of 2 cells with the learned potential PET-MAD, 64 runs (166 atoms): 2,505 to 5,119 s each on 4 vCPUs (AMD EPYC, Intel Xeon).", "r²SCAN relaxation, 127 runs (166 atoms): 404 to 3,787 s each on 16 vCPUs (AMD EPYC, Intel Xeon).", "HSE06 single point, 4 runs (166 atoms): 652 to 1,815 s each on 16 vCPUs (AMD EPYC, Intel Xeon)."]}